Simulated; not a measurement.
{"formula": "BiAlS2", "space_group": "C2/c", "property": "relaxed structure and formation energy", "method": {"name": "r²SCAN", "program": "dft", "known_error": "On compounds other than oxides and halides in our tests, it missed measured formation enthalpies by 0.06 eV per atom and volumes by 1.6% on average. Its competing phases and elements may have used any of our builds. Put on one zero, their energies agreed within 0.13 meV per atom in nine of ten, but about one magnetic run in fifty ended in another state."}, "notes": ["A learned potential took the relaxation's first steps, and DFT finished it. No distortion of lower symmetry was looked for, except any that an order of spins or orbitals brings, so the crystal may be unstable against one.", "The values with spin–orbit coupling rest on a further run, with no atom moved. All the others leave it out. In our tests on four compounds of Pb, formation energies lay 0.12 eV per atom below measured enthalpies on average without the coupling, and 0.03 below with it.", "The hull is built from a list of measured and predicted phases of these elements, in the same method. Most of those were relaxed by a learned potential and then loosely by DFT, which in a few left the potential's cell as it was.", "Without spin–orbit coupling, which lowers free atoms of Tl, Pb, Bi and Po, the cohesive energy is too high.", "The states at the Fermi level are averaged over about 0.1 eV.", "The formation energy is relative to rhombohedral Bi, fcc Al and orthorhombic S₈."], "structure": {"cell": {"a": 16.517, "b": 3.513, "c": 6.126, "beta": 97.52}, "sites": [["Bi", "4e", 0, 0.1985, 0.25], ["Al", "4c", 0.25, 0.25, 0], ["S", "8f", 0.1708, 0.2441, 0.3052]], "relaxed_in": "r²SCAN", "before_relaxation": {"source": "a calculated one from the Alexandria database", "space_group": "C2/c", "cell": {"a": 16.593, "b": 3.547, "c": 6.129, "beta": 97.17}, "sites": [["Bi", "4e", 0, 0.2109, 0.25], ["Al", "4c", 0.25, 0.25, 0], ["S", "8f", 0.1708, 0.2452, 0.3068]]}}, "values": {"formation_energy_eV_per_atom": -0.875, "energy_above_hull_meV_per_atom": 29, "cohesive_energy_eV_per_atom": 3.82, "band_gap_eV": 0.0, "states_at_fermi_level_per_eV_per_atom": 0.1, "unenhanced_sommerfeld_coefficient_mJ_per_K2_per_mol_of_atoms": 0.23, "density_g_per_cm3": 5.66, "volume_Å3_per_atom": 22.03, "magnetic_order": "none", "formation_energy_with_spin_orbit_eV_per_atom": -0.853, "band_gap_with_spin_orbit_eV": 0.0, "states_at_fermi_level_with_spin_orbit_per_eV_per_atom": 0.12, "dimensions_of_bonding": 3, "is_polar": false, "nearest_neighbours_Å": {"Al–S": 2.4, "Bi–S": 2.8}, "neighbours": {"Bi": "2 S at 2.80 Å (173° apart) and 2 Bi at 3.37 Å", "Al": "6 S (2 at 2.40, 2 at 2.42 and 2 at 2.43 Å) [AlS₆ octahedron, angles 86 to 94°]", "S": "3 Al (1 at 2.40, 1 at 2.42 and 1 at 2.43 Å) and 1 Bi at 2.80 Å"}, "shortest_distances_of_other_pairs_Å": {"Al–Al": 3.51}, "lowest_mixture_of_other_formulas": [{"formula": "BiAl2S4", "space_group": "P4/nnc", "share_of_atoms": 0.875, "formation_energy_eV_per_atom": -1.033, "structure_is_from": "the Materials Project"}, {"formula": "Bi", "share_of_atoms": 0.125}], "energy_above_that_mixture_meV_per_atom": 29}, "notes_on_the_results": {"notes": ["Through its 6 S, Al shares edges with 6 Al. That count leaves out Bi.", "Another structure of this formula, one from Alexandria in space group R-3m, lies 1 meV per atom above the crystal, which counts as a tie, and has nearly the same volume.", "No moments survive from a start with parallel spins."]}, "run_times": {"relaxation_and_ground_state": ["The learned potential PET-MAD, first guess at the structure, which DFT may not use (8 atoms): 11 s on 4 vCPUs (AMD EPYC).", "r²SCAN single point, 3 runs (8 atoms): from 10 s (200 k-points, light settings) to 15 s (200 k-points, spin-polarised, light settings) on 4 vCPUs (AMD EPYC), summing to 37 s.", "r²SCAN single point (8 atoms, 540 k-points): 9 s on 16 vCPUs (AMD EPYC).", "r²SCAN relaxation (8 atoms, 225 k-points, 6 steps): 15 s on 16 vCPUs (AMD EPYC).", "r²SCAN single point with band energies (8 atoms, 288 k-points, bands at 341 k-points): 15 s on 16 vCPUs (AMD EPYC).", "r²SCAN single point with density of states (8 atoms, 135 k-points, 1,080-point k-mesh for the density of states): 9 s on 16 vCPUs (AMD EPYC).", "r²SCAN+SOC single point with density of states (8 atoms, 135 k-points, 1,080-point k-mesh for the density of states): 25 s on 16 vCPUs (AMD EPYC).", "Together these used 23 vCPU-minutes."]}}